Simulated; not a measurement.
{"formula": "C16H12Cl2N4Zn", "space_group": "P-1", "property": "refractive index and optical absorption", "method": {"name": "r²SCAN+rVV10 by independent particles, moved to HSE06's gap, without excitons, local fields, phonons or spin–orbit coupling", "program": "dft", "known_error": "In our tests on three crystals of molecules or rare-gas atoms the refractive index was 6 to 9% too high, partly because their relaxed cells are denser than the measured ones."}, "notes": ["Local fields, which are strong in a molecule or a molecular ion, would lower the index most along its bonds, and can halve the birefringence.", "The onsets rest on HSE06's gap, which is too narrow in such crystals, and leave out excitons, which lower a real edge and so take back much of that error, or reverse it. In our two tests, that gap lay 0.3 and 0.4 eV above the measured edge of absorption.", "Coordinates of k are in the reciprocal axes of the conventional cell.", "The remaining notes are on the crystal's structure and ground state.", "In a crystal of molecules, the gap in r²SCAN+rVV10 was typically 35 to 45% narrower than by G₀W₀ in our tests."], "structure": {"cell": {"a": 7.854, "b": 8.758, "c": 11.67, "alpha": 83.31, "beta": 87.29, "gamma": 72.96}, "sites": [["Zn", "2i", 0.1464, 0.3361, 0.2448], ["C", "2i", 0.2042, 0.1577, 0.4721], ["C", "2i", 0.2337, 0.4741, 0.0189], ["C", "2i", 0.231, 0.9867, 0.9825], ["C", "2i", 0.2783, 0.096, 0.5813], ["C", "2i", 0.2642, 0.6633, 0.5023], ["C", "2i", 0.3239, 0.4926, 0.9133], ["C", "2i", 0.2951, 0.8526, 0.0591], ["C", "2i", 0.3258, 0.0122, 0.88], ["C", "2i", 0.341, 0.595, 0.6102], ["C", "2i", 0.3408, 0.7585, 0.4282], ["C", "2i", 0.4261, 0.2795, 0.4299], ["C", "2i", 0.4488, 0.2362, 0.0701], ["C", "2i", 0.4829, 0.9023, 0.8533], ["C", "2i", 0.4583, 0.7395, 0.0355], ["C", "2i", 0.5015, 0.2122, 0.5401], ["C", "2i", 0.4931, 0.6231, 0.6441], ["N", "2i", 0.2762, 0.2475, 0.398], ["N", "2i", 0.2943, 0.3488, 0.0957], ["N", "2i", 0.4245, 0.1206, 0.6145], ["N", "2i", 0.4755, 0.3902, 0.8867], ["H", "2i", 0.0872, 0.1312, 0.4441], ["H", "2i", 0.1139, 0.5651, 0.0417], ["H", "2i", 0.1076, 0.0753, 0.0021], ["H", "2i", 0.1464, 0.6362, 0.4763], ["H", "2i", 0.2151, 0.0227, 0.6404], ["H", "2i", 0.2679, 0.5975, 0.8526], ["H", "2i", 0.2247, 0.8318, 0.1388], ["H", "2i", 0.2745, 0.1207, 0.8219], ["H", "2i", 0.2796, 0.5174, 0.6658], ["H", "2i", 0.2859, 0.8101, 0.3441], ["H", "2i", 0.446, 0.4342, 0.2743], ["H", "2i", 0.4448, 0.0757, 0.2253], ["Cl", "2i", -0.0022, 0.5927, 0.2619], ["Cl", "2i", -0.0021, 0.1588, 0.2266]], "relaxed_in": "r²SCAN+rVV10", "starting_structure": "a measured one from the Crystallography Open Database"}, "values": {"refractive_index_at_long_wavelengths": 1.88, "electronic_permittivity": 3.54, "refractive_index_at_589_nm": 1.97, "refractive_index_at_589_nm_by_polarisation": {"at 34° from c": 1.76, "nearly perpendicular to the bc plane": 2.05, "at 40° from b": 2.1}, "birefringence_at_long_wavelengths": 0.285, "birefringence_at_589_nm": 0.342, "abbe_number": 11, "onset_of_direct_absorption_at_1_per_μm_eV": 3.12, "onset_above_band_gap_eV": 0.04, "onset_of_direct_absorption_at_10_per_μm_eV": 3.57, "direct_absorption_at_589_nm_per_μm": 0, "efficiency_of_an_ideal_solar_cell_0.5_μm_thick_by_direct_absorption_percent": 3.2}, "ground_state": {"method": "r²SCAN+rVV10", "program": "dft", "energy_above_hull_meV_per_atom": 232, "magnetic_order": "none"}, "notes_on_the_results": {"notes": ["Every transition is moved up by 0.71 eV, which makes the least direct gap 3.11 eV, as in HSE06. The band gap in HSE06 is 3.08 eV, and without phonons nothing is absorbed between the two.", "The transition across r²SCAN+rVV10's least direct gap, at the zone-boundary point k = (0, 0.5, 0.5), is weak: its Kane energy 2|p|²/m is 0.22 eV, as a mean over polarisations. The first transition at that point whose mean Kane energy is 1 eV or more lies 1.08 eV higher.", "Some polarisation reaches 1 per μm at 3.11 eV, and at 3.34 eV all of them do, a spread of 0.23 eV. The first polarisation lies at 41° from b and the last at 42° from b, 80° apart.", "Up to 10 eV, the mean ε₂, smoothed by 0.1 eV, has peaks of 3.2 at 4.1 eV, 3.6 at 5.2 eV and 3.2 at 6.0 eV.", "Sunlight (AM1.5G) offers 1.5 mA/cm² above the band gap of 3.08 eV, of which a film 500 nm thick on a mirror, with no reflection at its front, absorbs 1.3. With only the radiative loss of a perfect absorber with that gap, a film's efficiency would be 3.2%.", "The remaining notes are on the crystal's structure and ground state.", "Its volume ends 6% smaller than in the measured structure from which it began. The calculation leaves out thermal and zero-point expansion."]}, "run_times": {"this_property": ["HSE06 single point with band energies (70 atoms, 12 k-points, bands at 7 k-points): 53 s on 32 vCPUs (Intel Xeon).", "r²SCAN+rVV10 single point with independent-particle optics (70 atoms, 24 k-points, 300 bands, k·p interpolation between the k-points): 1.9 min on 16 vCPUs (Intel Xeon).", "r²SCAN+rVV10 single point with independent-particle optics (70 atoms, 24 k-points, 1 k-point for the optics, 92 empty bands): 73 s on 16 vCPUs (Intel Xeon).", "Together these used 78 vCPU-minutes."]}}